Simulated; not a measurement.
{"formula": "Sr2HoIrO6", "space_group": "C2/m", "property": "band gap", "method": {"name": "HSE06, without phonons or spin–orbit coupling", "program": "our DFT code", "known_error": "In our one test on a magnet of a 4d or 5d metal HSE06's gap was about 2 eV wider than the measured one, and in 44 magnetic insulators of 3d metals it missed by 0.7 eV on average."}, "notes": ["The least direct gap is taken within one spin.", "HSE06's band edges were sought on its k-mesh, at points where the ground state's bands lie at or near their edges, and where its own levels pointed to a narrower gap. So a place that symmetry doesn't fix is usually taken from those bands, and is only rough.", "Real 4f levels can lie within the gap, and absorb light below it.", "HSE06 with spin–orbit coupling isn't set up here for magnets.", "Spin–orbit coupling, which is left out, may change this gap.", "Coordinates of k are in the reciprocal axes of the conventional cell.", "The remaining notes are on the crystal's structure and ground state.", "Ho is calculated as trivalent, with its 4f electrons held in the core, so their moment and levels are left out. Its PAW file is pslibrary's, regenerated with an added f projector that was set by agreement with VASP.", "Without a U, r²SCAN can turn an insulating oxide or halide with moments into a metal.", "The ground state's values with spin–orbit coupling are our DFT code's without it, plus the changes that VASP finds in r²SCAN, since our DFT code can't add it with our PAW files that hold 4f electrons in the core.", "The magnetic orders were compared without spin–orbit coupling, which is strong on Ir, and can change which is lowest.", "r²SCAN can give a metal moments that are too large, or that the real one lacks, and can choose the wrong order."], "caution": "Some of these results are doubtful; see the notes after them.", "values": {"band_gap_eV": 0.77, "gap_type": "indirect", "valence_top_at": "near k = (0, 0.4, 0.4)", "conduction_bottom_at": "Γ", "least_direct_gap_eV": 1.04, "least_direct_gap_at": "near k = (0.2, 0.42, −0.34)", "band_gap_with_spin_orbit_eV": null}, "structure": {"cell": {"a": 9.929, "b": 5.764, "c": 5.837, "beta": 125.15}, "sites": [["Sr", "4i", 0.2467, 0, 0.7373], ["Ho", "2a", 0, 0, 0], ["Ir", "2d", 0, 0.5, 0.5], ["O", "4i", 0.2664, 0, 0.1917], ["O", "8j", 0.041, 0.2614, 0.3064]], "relaxed_in": "r²SCAN", "starting_structure": "a calculated one, made by putting other elements into a structure from the Materials Project or the Crystallography Open Database and relaxing it with the learned potential PET-OMat"}, "ground_state": {"method": "r²SCAN", "program": "our DFT code", "energy_above_hull_meV_per_atom": 0, "band_gap_eV": 0.0, "band_gap_with_spin_orbit_eV": 0.0, "magnetic_order_without_4f_moments": "ferromagnetic"}, "notes_on_the_results": {"notes": ["Both edges belong to the minority spin.", "HSE06 can hold up moments and open a false gap in a compound of a 4d or 5d metal that is really a metal, as many ruthenates and molybdates are.", "The structure was relaxed as a metal's, since r²SCAN leaves it no gap.", "The remaining notes are on the crystal's structure and ground state.", "Spin–orbit coupling takes the ground state's density of states at the Fermi level from 0.30 to 0.19 per eV per atom.", "By the formula's charges, its Ir has four 5d electrons, and in an octahedron spin–orbit coupling usually leaves such an ion with no moment (J = 0). So the real crystal may well have no moments on Ir, and no order of them. In our tests K₂OsBr₆ and Ba₂YIrO₆ kept their moments even with the coupling, though both are really non-magnetic (Warzanowski et al., doi:10.1103/PhysRevB.108.125120, 2023; and Hammerath et al., arXiv:1707.06027, 2017)."]}, "run_times": {"this_property": ["Our DFT code, HSE06 single point with band energies, 3 runs (10 atoms, 5×5×5 k-mesh, spin-polarised): from 1.8 min (bands at 1 k-point) to 7.6 min (bands at 14 k-points) on 16 vCPUs, summing to 17 min.", "Our DFT code, PBEsol+U single point, 6 runs (10 atoms, 16 k-points, spin-polarised): 10 to 17 s each on 4 vCPUs (Intel Xeon), summing to 89 s.", "Our DFT code, PBEsol+U search for the lowest filling of the orbitals (10 atoms, 16 k-points, spin-polarised, light settings): 66 s on 4 vCPUs (Intel Xeon).", "Together these used 4.7 vCPU-hours."]}}